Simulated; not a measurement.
{"material": "amorphous SiO₂/largely crystalline HfO₂ with an oxide layer of 50% Be and 50% Ho, at 10.9×10¹⁴ cations/cm²", "family": "thinner and thicker dipole layers between amorphous silica and largely crystalline hafnia", "design": {"dopant": "Ho", "codopant": "Be", "share": 50, "cations": 12}, "added_cations_1e14_per_cm2": {"Be": 5.44, "Ho": 5.44}, "method": "Learned potentials made this structure. NEP89 quenched the two films, and PET-MAD relaxed them, and then, with every mass set to 25 u, melted the middle of the stack at 5000 K, held it at 3200 K for 4.5 ps, cooled it to 1400 K in 9 ps and then to 100 K, and relaxed it. r²SCAN in our DFT code at 500 eV (PAW, Γ point, dipole correction) then relaxed it for up to 12 steps, towards 0.12 eV/Å. Atoms tagged 0 stayed where the potentials put them, and those tagged 2 moved as one body. The undoped stacks' and crystalline oxides' values were calculated beforehand in our DFT code, with the same PAW files. A threshold shift is the vacuum step of a blank, which is the same stack with a layer of HfO₂, less this stack's. The learned potential is poor for open 4f shells, so it melted Y in place of Ho, and only the DFT relaxation tells the two apart. There Ho is trivalent, with its 4f electrons held in the core, so their levels are left out of the gap. The blank's layer has as many cations as this one. What HSE06 adds to the blank is taken from a blank with eight. No cell was tested for whether bonds still join the silica to the hafnia.", "check_against_measurements": "At this dose the method failed its check. With La, Al and Y, mean shifts from the blank were 0.37 V off, where predicting no shift gives 0.29, though the three came out in the measured order. From the stack with no layer, which wasn't the check's zero, they were 0.20 V off. The measured values were interpolated or scaled from other doses, and the other elements and quantities are unchecked at this one. No measured shift was compared for Be. No measured shift was compared for Ho.", "limits": "There is no silicon channel, gate metal or fixed charge, and the layer was put at the interface by hand. The potentials have no explicit long-range electrostatics. PET-MAD's energies favour large dipoles more than r²SCAN's do, so it probably exaggerates differences between layers. The slab's free faces can set its gap. The melt's height is fixed by an assumed volume for each oxide, which the added thickness mostly repeats.", "note": "This is one small glass. Its step scatters from glass to glass by 0.6 to 1.2 V, depending on the layer, so only the mean of many is a prediction. A state's shares are as our DFT code divides it among the atoms, and another division would give other shares.", "caution": "Some of these results are doubtful; see the notes after them.", "zero_of_the_shifts": "The blank only adds HfO₂ to HfO₂, which should shift nothing, yet its vacuum step lies 0.41 ± 0.05 V from that of the stack with no layer, for an unknown cause. So the zero of these shifts is unsure by about that much, and those from the blank were mostly more negative than the measured ones. This layer's mean shift is negative from the blank and positive from the stack with no layer, so the calculation doesn't show which way it moves a threshold.", "threshold_shift_of_all_cells_V": {"mean": -0.375, "standard_error": 0.075, "cells": 128, "mean_from_the_stack_with_no_layer": 0.035}, "r2SCAN": {"vacuum_step_hafnia_less_silica_eV": -1.109, "slab_gap_eV": 4.336, "highest_filled_state_shares": {"O": 0.96, "Si": 0.0, "Hf": 0.02, "Be": 0.01, "Ho": 0.01}, "lowest_empty_state_shares": {"O": 0.44, "Si": 0.0, "Hf": 0.53, "Be": 0.0, "Ho": 0.02}, "threshold_shift_V": -0.807, "largest_force_left_eV_per_angstrom": 0.09, "dopants": {"Be": {"effective_coordination_number": 3.1, "oxygen_bond_angstrom": 1.56, "share_of_its_oxygens_on_Si": 0.44, "share_of_its_oxygens_on_Hf": 0.56}, "Ho": {"effective_coordination_number": 5.35, "oxygen_bond_angstrom": 2.259, "share_of_its_oxygens_on_Si": 0.39, "share_of_its_oxygens_on_Hf": 0.74}}, "Si_O_Si_bridges": 39, "oxygens_on_one_Si": 18, "O_O_bonds": 0}, "structure_from_the_learned_potentials": {"cell_angstrom": [10.5, 10.5, 29.0], "elements": "O Si Si Si O O O Si O O O Si Si O Si O Si Si Si O Si O O Si O O O Si Si O O O O O Si O O Si O O Si O O O O Si O O Si O O O O Si O Si O O O Si Si O O Si O O O O O O O O O O O O O O O Hf O O O Hf O O O Hf O O Hf O Hf O O O O Hf O O O Hf O O Hf O O Hf Hf Hf O O O Hf O Hf O O O O O Hf Hf Hf Hf O O O Hf Hf O O Hf O O O Hf Hf Hf O Hf O O O O O O O Be O Ho Be O Be Be Ho O O O Ho O Be O Be O Ho Ho O Ho O O", "tags": "001111000001101110010001101001100011101001111100110101001111100011011110122121111112121212212111211222211221211221212212121221111222122211212221111111111111111111111111111", "positions_angstrom": [[3.377, 3.662, 5.718], [4.443, 4.417, 6.702], [7.244, 6.652, 8.859], [7.59, 7.967, 15.324], [9.826, 6.104, 10.86], [3.367, 7.745, 14.582], [4.053, 10.207, 8.167], [3.452, 9.07, 7.164], [10.32, 10.194, 5.532], [0.429, 7.787, 6.815], [9.6, 4.135, 7.03], [5.734, 9.353, 11.76], [4.922, 0.35, 9.347], [0.727, 4.237, 5.074], [4.171, 4.894, 12.124], [4.53, 1.878, 9.682], [2.586, 7.591, 13.107], [1.226, 7.245, 8.163], [0.24, 4.218, 8.148], [3.362, 3.615, 12.72], [5.361, 7.169, 6.646], [0.87, 9.965, 7.986], [9.397, 2.346, 5.041], [9.725, 7.616, 10.334], [0.745, 1.002, 9.948], [4.699, 8.564, 6.26], [7.883, 1.861, 10.796], [9.644, 3.925, 5.443], [10.428, 0.563, 8.662], [2.7, 9.004, 12.392], [9.016, 10.453, 9.287], [4.219, 6.012, 6.579], [7.773, 5.666, 7.674], [6.551, 6.678, 5.654], [2.011, 3.09, 11.926], [5.672, 5.232, 12.676], [8.926, 3.933, 12.044], [0.819, 9.331, 6.486], [7.288, 2.745, 13.396], [2.749, 7.837, 8.002], [1.814, 3.294, 5.921], [8.436, 7.668, 9.32], [1.354, 1.813, 12.591], [5.366, 9.889, 13.239], [0.586, 2.72, 15.559], [6.612, 6.333, 11.802], [6.019, 4.172, 6.309], [0.948, 5.666, 8.26], [7.709, 0.447, 10.101], [6.5, 0.353, 9.012], [9.992, 1.498, 7.408], [9.729, 8.667, 11.552], [1.41, 1.772, 5.51], [3.86, 3.339, 9.664], [2.364, 9.515, 6.036], [7.235, 5.285, 6.164], [5.817, 7.738, 11.754], [2.394, 3.103, 10.338], [0.62, 7.891, 9.539], [0.526, 4.306, 15.42], [10.025, 4.55, 11.066], [4.112, 3.984, 8.227], [5.928, 7.349, 8.174], [10.37, 1.303, 5.827], [6.85, 5.888, 10.251], [10.186, 3.83, 9.62], [1.483, 3.366, 7.519], [7.218, 9.977, 11.393], [4.694, 9.928, 10.665], [0.953, 4.436, 11.967], [4.482, 4.521, 10.591], [8.346, 4.826, 5.048], [4.603, 4.384, 16.158], [3.332, 5.33, 22.142], [10.331, 0.079, 22.139], [7.553, 9.211, 18.853], [6.831, 7.857, 21.951], [8.485, 6.573, 20.284], [5.238, 3.416, 18.605], [5.722, 9.513, 17.764], [4.924, 9.042, 19.544], [3.858, 9.6, 16.882], [2.132, 9.147, 19.644], [10.332, 3.856, 23.527], [6.01, 7.267, 17.961], [8.58, 2.562, 23.899], [10.184, 4.341, 19.465], [1.581, 1.192, 22.421], [0.475, 10.366, 16.518], [5.081, 7.814, 23.907], [3.332, 3.854, 23.524], [8.796, 8.137, 16.422], [5.083, 1.192, 22.421], [7.529, 4.14, 19.369], [1.567, 6.767, 20.362], [6.429, 9.068, 15.829], [3.33, 2.603, 21.938], [0.437, 0.887, 14.843], [8.507, 1.453, 20.344], [1.585, 5.002, 23.958], [3.331, 0.076, 22.136], [8.581, 6.448, 22.438], [1.581, 2.562, 23.892], [8.062, 8.739, 13.952], [3.518, 7.603, 19.732], [8.582, 10.259, 23.955], [10.332, 5.332, 22.146], [0.278, 8.524, 19.966], [10.33, 9.112, 23.534], [3.983, 9.842, 14.845], [0.025, 7.44, 18.348], [5.082, 2.561, 23.893], [10.324, 2.607, 21.94], [7.786, 4.695, 14.048], [5.082, 5.001, 23.957], [6.805, 7.625, 19.818], [10.322, 7.859, 21.952], [8.579, 7.816, 23.913], [5.172, 1.051, 15.283], [6.83, 2.605, 21.939], [9.187, 2.124, 17.889], [8.581, 1.195, 22.424], [6.764, 2.345, 19.651], [5.084, 6.444, 22.435], [6.833, 3.854, 23.526], [10.357, 10.288, 19.151], [5.046, 1.526, 20.363], [2.541, 4.345, 19.39], [3.466, 2.673, 19.652], [3.332, 9.11, 23.53], [6.834, 5.33, 22.143], [1.583, 10.257, 23.952], [10.16, 2.33, 19.645], [5.08, 10.257, 23.953], [1.579, 7.816, 23.905], [8.583, 5.003, 23.959], [5.076, 2.486, 16.731], [1.161, 5.552, 18.747], [6.832, 9.11, 23.533], [1.614, 1.655, 19.924], [1.582, 6.445, 22.435], [6.832, 0.077, 22.139], [3.329, 7.855, 21.95], [5.112, 6.505, 20.365], [3.253, 6.208, 12.396], [10.03, 10.362, 13.352], [2.344, 0.29, 14.669], [7.132, 6.364, 15.28], [7.966, 2.74, 11.984], [1.07, 7.059, 13.215], [3.112, 5.915, 15.997], [9.227, 9.063, 12.989], [1.7, 4.885, 14.445], [8.378, 2.364, 16.55], [1.284, 5.561, 13.124], [8.973, 10.304, 17.48], [2.897, 6.706, 18.023], [6.37, 1.028, 17.893], [7.893, 6.221, 12.737], [7.082, 0.636, 14.175], [3.389, 1.815, 17.77], [9.293, 7.083, 17.436], [1.049, 5.064, 16.774], [8.726, 5.172, 19.279], [8.629, 5.792, 17.8], [2.03, 0.083, 17.999], [6.578, 5.182, 17.448], [8.683, 1.103, 15.6], [1.028, 10.274, 11.658], [7.148, 3.317, 16.218], [9.552, 4.709, 14.865]]}, "structure_after_r2SCAN": {"cell_angstrom": [10.5, 10.5, 29.0], "elements": "O Si Si Si O O O Si O O O Si Si O Si O Si Si Si O Si O O Si O O O Si Si O O O O O Si O O Si O O Si O O O O Si O O Si O O O O Si O Si O O O Si Si O O Si O O O O O O O O O O O O O O O Hf O O O Hf O O O Hf O O Hf O Hf O O O O Hf O O O Hf O O Hf O O Hf Hf Hf O O O Hf O Hf O O O O O Hf Hf Hf Hf O O O Hf Hf O O Hf O O O Hf Hf Hf O Hf O O O O O O O Be O Ho Be O Be Be Ho O O O Ho O Be O Be O Ho Ho O Ho O O", "tags": "001111000001101110010001101001100011101001111100110101001111100011011110122121111112121212212111211222211221211221212212121221111222122211212221111111111111111111111111111", "positions_angstrom": [[3.377, 3.662, 5.718], [4.443, 4.417, 6.702], [7.245, 6.651, 8.856], [7.617, 8.026, 15.202], [9.832, 6.093, 10.802], [3.431, 7.794, 14.402], [4.053, 10.207, 8.167], [3.452, 9.07, 7.164], [10.32, 10.194, 5.532], [0.429, 7.787, 6.815], [9.6, 4.135, 7.03], [5.815, 9.352, 11.711], [4.972, 0.324, 9.309], [0.727, 4.237, 5.074], [4.251, 4.902, 12.077], [4.574, 1.841, 9.672], [2.672, 7.61, 12.911], [1.226, 7.245, 8.163], [0.24, 4.218, 8.148], [3.389, 3.665, 12.699], [5.361, 7.169, 6.646], [0.87, 9.965, 7.986], [9.397, 2.346, 5.041], [9.726, 7.615, 10.307], [0.752, 1.021, 9.934], [4.699, 8.564, 6.26], [7.877, 1.933, 10.653], [9.644, 3.925, 5.443], [10.428, 0.563, 8.662], [2.741, 9.005, 12.161], [9.037, 10.434, 9.276], [4.219, 6.012, 6.579], [7.773, 5.666, 7.674], [6.551, 6.678, 5.654], [2.05, 3.122, 11.906], [5.735, 5.243, 12.674], [8.956, 3.909, 12.014], [0.819, 9.331, 6.486], [7.276, 2.717, 13.277], [2.749, 7.837, 8.002], [1.814, 3.294, 5.921], [8.428, 7.682, 9.307], [1.37, 1.846, 12.559], [5.392, 9.911, 13.158], [0.763, 2.768, 15.449], [6.695, 6.326, 11.799], [6.019, 4.172, 6.309], [0.948, 5.666, 8.26], [7.727, 0.483, 10.039], [6.539, 0.33, 8.935], [9.992, 1.498, 7.408], [9.751, 8.679, 11.503], [1.41, 1.772, 5.51], [3.921, 3.305, 9.655], [2.364, 9.515, 6.036], [7.235, 5.285, 6.164], [5.944, 7.75, 11.742], [2.45, 3.112, 10.327], [0.621, 7.898, 9.524], [0.623, 4.348, 15.312], [10.035, 4.545, 11.033], [4.112, 3.984, 8.227], [5.928, 7.349, 8.174], [10.37, 1.303, 5.827], [6.882, 5.872, 10.243], [10.195, 3.8, 9.608], [1.483, 3.366, 7.519], [7.27, 10.057, 11.371], [4.781, 9.865, 10.593], [0.97, 4.452, 11.923], [4.622, 4.422, 10.591], [8.346, 4.826, 5.048], [4.662, 4.498, 15.983], [3.372, 5.442, 21.939], [10.371, 0.191, 21.936], [7.615, 9.325, 18.657], [6.871, 7.969, 21.748], [8.533, 6.676, 20.089], [5.288, 3.533, 18.404], [5.78, 9.658, 17.615], [5.007, 9.148, 19.381], [3.883, 9.685, 16.769], [2.189, 9.267, 19.425], [10.372, 3.968, 23.324], [6.054, 7.372, 17.785], [8.62, 2.674, 23.696], [10.225, 4.439, 19.279], [1.621, 1.304, 22.218], [0.526, 10.461, 16.356], [5.12, 7.926, 23.704], [3.372, 3.966, 23.321], [8.849, 8.254, 16.26], [5.123, 1.304, 22.218], [7.566, 4.266, 19.168], [1.614, 6.903, 20.171], [6.464, 9.145, 15.703], [3.37, 2.715, 21.735], [0.496, 0.965, 14.674], [8.548, 1.573, 20.14], [1.625, 5.114, 23.755], [3.371, 0.188, 21.932], [8.621, 6.56, 22.236], [1.621, 2.674, 23.689], [8.05, 8.798, 13.821], [3.574, 7.72, 19.531], [8.622, 10.371, 23.752], [10.372, 5.444, 21.943], [0.336, 8.655, 19.773], [10.37, 9.224, 23.331], [4.028, 9.878, 14.745], [0.066, 7.563, 18.171], [5.121, 2.673, 23.69], [10.364, 2.719, 21.737], [7.834, 4.641, 14.009], [5.122, 5.113, 23.754], [6.853, 7.739, 19.628], [10.362, 7.971, 21.749], [8.619, 7.928, 23.71], [5.221, 1.105, 15.153], [6.87, 2.717, 21.736], [9.249, 2.239, 17.689], [8.621, 1.307, 22.221], [6.812, 2.472, 19.472], [5.124, 6.556, 22.232], [6.873, 3.966, 23.324], [10.408, 10.421, 18.969], [5.087, 1.641, 20.157], [2.592, 4.474, 19.235], [3.518, 2.798, 19.446], [3.372, 9.222, 23.327], [6.873, 5.442, 21.94], [1.623, 10.369, 23.749], [10.209, 2.429, 19.44], [5.12, 10.369, 23.75], [1.619, 7.928, 23.702], [8.623, 5.115, 23.756], [5.114, 2.596, 16.548], [1.2, 5.663, 18.588], [6.872, 9.222, 23.33], [1.678, 1.772, 19.68], [1.622, 6.557, 22.232], [6.872, 0.189, 21.936], [3.369, 7.967, 21.747], [5.154, 6.616, 20.166], [3.392, 6.268, 12.203], [10.04, 10.414, 13.244], [2.369, 0.254, 14.472], [7.173, 6.429, 15.193], [7.952, 2.76, 11.881], [1.152, 7.094, 13.038], [3.172, 6.016, 15.842], [9.226, 9.127, 12.892], [1.772, 4.975, 14.336], [8.432, 2.47, 16.363], [1.247, 5.601, 13.047], [9.036, 10.415, 17.298], [2.932, 6.81, 17.837], [6.451, 1.172, 17.702], [7.982, 6.199, 12.713], [7.112, 0.646, 14.052], [3.443, 1.934, 17.559], [9.343, 7.195, 17.263], [1.125, 5.14, 16.642], [8.772, 5.285, 19.084], [8.682, 5.9, 17.612], [2.075, 0.212, 17.821], [6.621, 5.297, 17.283], [8.726, 1.205, 15.432], [1.048, 10.27, 11.608], [7.248, 3.48, 15.982], [9.646, 4.698, 14.746]]}, "notes_on_the_results": {"known_limit": "Where our DFT code holds a lanthanide's 4f shell in the core, it uses pslibrary's PAW files with an added f projector. That projector was set by agreement with VASP, so a repeat in VASP isn't wholly independent. "}, "run_times": ["melt and quench of 2 cells with the learned potential PET-MAD, 64 runs (171 atoms): 2,297 to 5,352 s each on 4 vCPUs (AMD EPYC, Intel Xeon).", "r²SCAN relaxation in our DFT code, 128 runs (171 atoms): 134 to 730 s each on 16 vCPUs (AMD EPYC, Intel Xeon).", "HSE06 single point in our DFT code, 4 runs (171 atoms): 404 to 484 s each on 16 vCPUs (AMD EPYC)."]}